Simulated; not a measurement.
{"formula": "Y2GeNbN5", "space_group": "Cmc2_1", "property": "Seebeck coefficient against doping and temperature", "of": {"carriers": "electrons"}, "method": {"name": "Boltzmann equation at a constant relaxation time, on HSE06's bands with spin–orbit coupling, as our own script fitted them to its levels and r²SCAN's", "program": "The DFT code and BoltzTraP2 26.3.1", "known_error": "In our tests on 16 doped crystals with gaps under 1 eV in r²SCAN, it missed 66 measured coefficients by 20 μV/K in the median, and nine in ten by under 70. Our checks add no k-points between the lines that a note describes, so a value can occasionally be off by several times what they show, above all where many bands cross near an edge, as in a supercell."}, "notes": ["Each mass is that of one parabolic band with as many electrons and the same conductivity or Seebeck coefficient.", "While one sign of carrier conducts, the coefficient depends on how the relaxation time changes with energy, and not on its length. The second set of values has scattering in proportion to the density of states, which in doped crystals missed measurements by more, nearly always falling short, and sometimes had the wrong sign.", "The highest power factor is sought among the dopings of 10¹⁷ to 10²¹ per cm³ that give the coefficient the carriers' own sign, and leave the Fermi level within 0.5 eV of the gap.", "Doping only moves the Fermi level in the static crystal's bands, which is crude at 10²¹ per cm³. Phonon drag and polarons are left out, and whether the crystal can be so doped or so heated isn't calculated."], "caution": "Some of these results are doubtful; see the notes after them.", "structure": {"cell": {"a": 3.164, "b": 13.64, "c": 10.087}, "sites": [["Y", "4a", 0, 0.1174, 0], ["Y", "4a", 0, 0.1293, 0.4321], ["Ge", "4a", 0, 0.491, 0.2377], ["Nb", "4a", 0, 0.2259, 0.7073], ["N", "4a", 0, 0.057, 0.6644], ["N", "4a", 0, 0.2855, 0.0688], ["N", "4a", 0, 0.2965, 0.3428], ["N", "4a", 0, 0.3704, 0.7026], ["N", "4a", 0, 0.4995, 0.4202]], "relaxed_in": "r²SCAN", "starting_structure": "a calculated one from the Alexandria database"}, "values": {"net_doping_per_cm3": [1e+18, 1e+19, 1e+20, 1e+21], "seebeck_coefficient_microvolt_per_K": {"300 K": [-419, -228, -79, -18], "600 K": [-514, -318, -143, -37], "900 K": [-566, -375, -190, -54]}, "seebeck_coefficient_with_scattering_by_density_of_states_microvolt_per_K": {"300 K": [-371, -182, -45, -12], "600 K": [-458, -262, -91, -26], "900 K": [-508, -314, -133, -37]}, "seebeck_coefficient_by_axis_microvolt_per_K": {"a": {"300 K": [-419, -227, -79, -18], "600 K": [-514, -318, -144, -36], "900 K": [-569, -375, -190, -52]}, "b": {"300 K": [-414, -222, -70, 9], "600 K": [-497, -301, -118, 14], "900 K": [-527, -341, -150, 13]}, "c": {"300 K": [-423, -232, -84, -22], "600 K": [-523, -328, -154, -47], "900 K": [-576, -390, -206, -66]}}, "conductivity_over_relaxation_time_1e18_per_ohm_m_s": {"300 K": [0.063, 0.62, 5.7, 40], "600 K": [0.058, 0.58, 5.4, 39], "900 K": [0.055, 0.54, 5.1, 39]}, "conductivity_over_relaxation_time_by_axis_1e18_per_ohm_m_s": {"a": {"300 K": [0.13, 1.3, 12, 81], "600 K": [0.12, 1.2, 11, 80], "900 K": [0.11, 1.1, 10, 78]}, "b": {"300 K": [0.023, 0.23, 1.9, 3.9], "600 K": [0.02, 0.2, 1.7, 3.9], "900 K": [0.017, 0.16, 1.4, 3.9]}, "c": {"300 K": [0.037, 0.37, 3.6, 35], "600 K": [0.036, 0.36, 3.6, 35], "900 K": [0.036, 0.36, 3.5, 34]}}, "undoped_seebeck_coefficient_microvolt_per_K": {"600 K": -333, "900 K": -274}, "undoped_seebeck_coefficient_with_scattering_by_density_of_states_microvolt_per_K": {"600 K": -621, "900 K": -480}, "undoped_seebeck_coefficient_by_axis_microvolt_per_K": {"a": {"600 K": -608, "900 K": -463}, "b": {"600 K": -66, "900 K": 58}, "c": {"600 K": null, "900 K": -44}}, "undoped_conductivity_over_relaxation_time_1e18_per_ohm_m_s": {"600 K": 0.00011, "900 K": 0.0068}, "undoped_conductivity_over_relaxation_time_by_axis_1e18_per_ohm_m_s": {"a": {"600 K": 0.00018, "900 K": 0.012}, "b": {"600 K": 4.3e-05, "900 K": 0.0028}, "c": {"600 K": 9.2e-05, "900 K": 0.0057}}, "undoped_carriers_of_each_sign_per_cm3": {"600 K": 1200000000000000.0, "900 K": 8.7e+16}, "fermi_level_above_the_conduction_band_bottom_eV": {"300 K": [-0.06, 0.01, 0.13, 0.49], "600 K": [-0.18, -0.06, 0.11, 0.48], "900 K": [-0.32, -0.14, 0.07, 0.48]}, "conductivity_mass_in_electron_masses": {"300 K": [0.45, 0.45, 0.49, 0.71], "600 K": [0.48, 0.49, 0.52, 0.71], "900 K": [0.52, 0.52, 0.55, 0.73]}, "seebeck_mass_in_electron_masses": {"300 K": [0.56, 0.56, 0.59, 0.6], "600 K": [0.59, 0.59, 0.62, 0.62], "900 K": [0.61, 0.62, 0.63, 0.61]}, "highest_power_factor_over_relaxation_time_1e10_W_per_m_K2_s": {"300 K": 3.9, "600 K": 11, "900 K": 20}, "doping_at_that_power_factor_per_cm3": {"300 K": 4e+19, "600 K": 1e+20, "900 K": 2e+20}, "seebeck_coefficient_at_that_power_factor_microvolt_per_K": {"300 K": -133, "600 K": -127, "900 K": -138}, "gap_of_these_bands_eV": 1.09}, "ground_state": {"method": "r²SCAN", "program": "dft", "energy_above_hull_meV_per_atom": 4, "magnetic_order": "none"}, "notes_on_the_results": {"notes": ["The bands are r²SCAN's, corrected by a fit to HSE06's own levels at 39 k-points. Near the edges the fit misses a point that is left out of it by about 2 meV, on average.", "The bands have a gap of 1.09 eV, against a gap of 0.59 eV in r²SCAN with spin–orbit coupling.", "Within 0.3 eV of their bottom, the conduction bands have minima at the zone-boundary point k = (0, 1, 0) (one valley). Here k is in the reciprocal axes of the conventional cell. Valleys with a barrier of under 15 meV between them count as one. Where two bands cross, the interpolation can make the crossing look like a valley.", "The sums count the calculated bands' states within 1.2 eV of the band edges, with BoltzTraP2's limit on the Fermi function's argument (fd._FD_XMAX) set to 60. For the second set, our script finds the mean squared velocity at each energy in bins of 0.005 meV, on up to eight randomly shifted k-meshes.", "BoltzTraP2 interpolated the bands from 748 k-points that symmetry leaves distinct, and misses further points near the edges by about 1 meV. The crystal's lattice planes lie up to 10.1 Å apart, so each k-point near a band edge was put on a line of 16 across the zone, at right angles to those planes. As a check, the sums were repeated with lines of half as many, and with a Fourier series that is smoother from one line to the next, each time with other random shifts. That changes the given tables of Seebeck coefficients and conductivities by 5% or less, with a coefficient's size taken as at least 86 μV/K and at most 500. Any that it changes by over 5%, or doesn't give, is null, as is an axis's coefficient wherever its conductivity is. So is any mass or power factor that rests on one, or itself changes by over 10%, or whose best doping isn't settled.", "The undoped values hang on the gap, and the coefficient above all on the assumption that electrons and holes have the same relaxation time. At 600 and 900 K they hold only for a perfect crystal, since a real one's defects can outnumber so few carriers. At 300 K so few carriers cross the gap that they aren't given.", "The values without an axis are for grains of all orientations side by side. It can conduct under 5% as well along b as it does at best, so the coefficient there is of little use, and a few carriers of the other sign can set it.", "The remaining notes are on the crystal's structure and ground state.", "At its size, the gap in r²SCAN is typically 20 to 40% too narrow, by our tests, and can be under half the real one."]}, "run_times": {"this_property": ["r²SCAN+SOC single point with band energies, 5 runs (18 atoms, 120 k-points): from 25 s (bands at 9 k-points) to 2.0 min (bands at 97 k-points) on 16 vCPUs (Intel Xeon), summing to 5.3 min.", "Gaussian-process model of a hybrid's correction to the bands, 3 runs: 2 s each on 4 vCPUs (AMD EPYC), summing to 6 s.", "HSE06+SOC single point with band energies, 2 runs (18 atoms, 20 k-points, light settings): 4.1 min (bands at 18 k-points) and 4.7 min (bands at 12 k-points) on 16 vCPUs (Intel Xeon).", "r²SCAN+SOC single point with band energies, 6 runs (18 atoms, 120 k-points): from 77 s to 2.9 min (both of those: bands at 90 k-points) on 16 vCPUs (Intel Xeon), summing to 12 min.", "BoltzTraP2, band interpolation and Boltzmann transport, 3 runs (18 atoms, 18 bands): from 33 s to 37 s (both of those: 748 irreducible k-points) on 4 vCPUs (AMD EPYC), summing to 1.7 min.", "BoltzTraP2, band interpolation and search for valleys (18 atoms, 18 bands, 215 irreducible k-points): 5 s on 4 vCPUs (AMD EPYC).", "Together these used 7.0 vCPU-hours."]}}